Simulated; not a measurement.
{"formula": "CaGdO2", "space_group": "R-3m", "property": "relaxed structure and formation energy", "method": {"name": "r²SCAN", "program": "dft", "known_error": "On oxides and halides in our tests, it missed measured formation enthalpies by 0.07 eV per atom and volumes by 1% on average. Its competing phases and elements may have used any of our builds. Put on one zero, their energies agreed within 0.13 meV per atom in nine of ten, but about one magnetic run in fifty ended in another state."}, "notes": ["A learned potential took the relaxation's first steps, and DFT finished it. No distortion of lower symmetry was looked for, except any that an order of spins or orbitals brings, so the crystal may be unstable against one.", "The hull is built from a list of measured and predicted phases of these elements, in the same method. Most of those were relaxed by a learned potential and then loosely by DFT, which in a few left the potential's cell as it was.", "The states at the Fermi level are averaged over about 0.1 eV.", "The formation energy is relative to fcc Ca, ferromagnetic hcp Gd and O₂ molecules.", "Our list of phases has no other structure of this formula, so none was compared.", "Without a U, r²SCAN can turn an insulating oxide or halide with moments into a metal.", "r²SCAN can choose the wrong magnetic order in a metal."], "caution": "Some of these results are doubtful; see the notes after them.", "structure": {"cell": {"a": 3.387, "c": 17.025}, "sites": [["Ca", "3a", 0, 0, 0], ["Gd", "3b", 0, 0, 0.5], ["O", "6c", 0, 0, 0.2521]], "relaxed_in": "r²SCAN", "before_relaxation": {"source": "a calculated one from the Alexandria database", "space_group": "R-3m", "cell": {"a": 3.425, "c": 17.085}, "sites": [["Ca", "3a", 0, 0, 0], ["Gd", "3b", 0, 0, 0.5], ["O", "6c", 0, 0, 0.2511]]}}, "values": {"formation_energy_eV_per_atom": -3.049, "energy_above_hull_meV_per_atom": 111, "cohesive_energy_eV_per_atom": 6.0, "band_gap_eV": 0.0, "states_at_fermi_level_per_eV_per_atom": 0.26, "unenhanced_sommerfeld_coefficient_mJ_per_K2_per_mol_of_atoms": 0.62, "density_g_per_cm3": 6.75, "volume_Å3_per_atom": 14.1, "magnetic_order": "antiferromagnetic", "kind_of_order_is_decided_in_this_method": true, "net_moment_μB_per_formula_unit": 0.0, "dimensions_of_bonding": 3, "is_polar": false, "nearest_neighbours_Å": {"Ca–O": 2.4, "Gd–O": 2.44}, "neighbours": {"Ca": "6 O at 2.40 Å [CaO₆ octahedron]", "Gd": "6 O at 2.44 Å [GdO₆ octahedron]", "O": "3 Ca at 2.40 Å and 3 Gd at 2.44 Å"}, "shortest_distances_of_other_pairs_Å": {"Ca–Ca": 3.39, "Gd–Gd": 3.39, "Ca–Gd": 3.45}, "lowest_mixture_of_other_formulas": [{"formula": "CaO", "space_group": "Fm-3m", "share_of_atoms": 0.5, "formation_energy_eV_per_atom": -3.219, "structure_is_from": "the Materials Project"}, {"formula": "Gd2O3", "space_group": "Ia-3", "share_of_atoms": 0.417, "formation_energy_eV_per_atom": -3.722, "structure_is_from": "the Materials Project"}, {"formula": "Gd", "share_of_atoms": 0.083}], "energy_above_that_mixture_meV_per_atom": 111}, "notes_on_the_results": {"notes": ["Through its 6 O, Ca shares edges with 6 Ca and 6 Gd, and corners with 6 Gd. Through its 6 O, Gd shares edges with 6 Ca and 6 Gd, and corners with 6 Ca.", "In its magnetic order, a distortion strains the crystal by up to 0.3% and shifts atoms by up to 0.01 Å, which is averaged out in the structure that is given.", "Its electrons could fill whole bands, but these overlap the next by at least 1.32 eV."]}, "run_times": {"relaxation_and_ground_state": ["The learned potential PET-OMat, first guess at the structure, which DFT may not use (4 atoms): 9 s on 4 vCPUs (AMD EPYC).", "r²SCAN single point, 7 runs (spin-polarised): from 5 s (4 atoms, 196 k-points) to 17 s (4 atoms, 1,600 k-points, light settings) on 4 vCPUs, summing to 76 s.", "r²SCAN single point, 6 runs (spin-polarised): from 5 s (16 atoms, 128 k-points, light settings) to 58 s (16 atoms, 1,000 k-points) on 16 vCPUs, summing to 2.1 min.", "r²SCAN relaxation (4 atoms, 864 k-points, spin-polarised, 6 steps): 15 s on 4 vCPUs (Intel Xeon Platinum 8488C).", "r²SCAN relaxation, 4 runs (spin-polarised): from 11 s (4 atoms, 4,000 k-points, 4 steps) to 75 s (16 atoms, 1,000 k-points, 4 steps) on 16 vCPUs (AMD EPYC), summing to 2.0 min.", "r²SCAN single point with band energies (16 atoms, 1,000 k-points, bands at 303 k-points, spin-polarised): 89 s on 16 vCPUs (AMD EPYC).", "Together these used 96 vCPU-minutes."]}}